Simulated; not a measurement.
{"formula": "ScTaO4", "space_group": "Pnc2", "property": "point defect", "of": {"defect": "Zr on Sc's site"}, "method": {"name": "r²SCAN supercell at one k-point, searched from several starting structures in PBEsol, relaxed in VASP, given its energies by single points in our DFT code, corrected for its size, and set against HSE06's band edges", "program": "VASP 6.6.1 for the supercells' structures, with our DFT code for their energies, our DFT code for the band edges and the permittivity, and pydefect 0.10.1 for the correction", "known_error": "Twenty donors' levels were 0.15 eV from measured ones on average, but the seven deeper than 0.1 eV were 0.4 off and the worst 1.4; formation energies were 0.5 eV off for Schottky and Frenkel pairs, nearly all in halides, and a like calculation of neutral oxygen vacancies was 0.8 eV off. All those tests but the oxygen vacancies' had VASP's energies for the supercells, and not our DFT code's. The cells weren't relaxed again in our DFT code, which would usually change the energies only slightly. A capture's relaxation and emission peak are more sensitive to that."}, "notes": ["Charges from +1 to −1 were calculated, in a supercell of 96 atoms whose images lie 11.1 Å apart. There, at one mean-value k-point, away from Γ, VASP relaxed ten defect structures with PBEsol, and then, with r²SCAN, the best at each charge that the defect held. A relaxation stops, often at its first step in the second functional, once it is predicted to gain under 4 meV more in the first or 8 meV in the second, and that gain is counted. One that runs out of steps may have up to 50 meV left. The size correction (after Kumagai and Oba) uses a static permittivity of 21 to 27 by axis.", "Only the nearest neighbours are listed, so longer bonds may be left out. In such a compound of Ta, HSE06's gap may be too wide as well as too narrow, and the levels' depths err with it. The edges' error also passes into the formation energies of charged states, and of those with a shallow or localised carrier.", "The remaining notes are on the crystal's structure and ground state.", "In a wide-gap oxide of Ti, V, Nb, Ta, Mo or W, the gap in r²SCAN is typically 0 to 15% below the measured edge of absorption, by our tests."], "caution": "Some of these results are doubtful; see the notes after them.", "values": {"host_band_gap_eV": 5.24, "stable_charges": [1, 0], "further_charges_may_be_stable": true, "transition_levels": [{"charges": "+1/0", "above_valence_band_eV": 4.74, "below_conduction_band_eV": 0.5, "kind": "electron localised at the defect"}], "formation_energy_with_fermi_level_at_valence_band_top_eV": {"+1": -4.12, "0": 0.62}, "formation_energy_with_fermi_level_in_mid_gap_eV": -1.5, "growth_for_these_energies": {"favours_the_defect": "most", "chemical_potentials_from_elements_at_0_K_eV": {"Zr": -2.66, "Sc": -3.54}, "in_equilibrium_with": ["solid Ta₂O₅ (structure by analogy)", "solid Ta₄O₅ (structure by analogy)", "solid ZrO₂ from the Materials Project"]}, "unpaired_electrons": {"+1": 0, "0": 1}, "capture_of_a_carrier": {"charge_before": 0, "captures": "hole", "zero_phonon_line_eV": 4.74, "relaxation_energy_eV": 0.77, "mean_phonon_energy_meV": 83, "huang_rhys_factor": 9.3, "classical_barrier_to_nonradiative_capture_eV": 5.16, "emission_peak_if_radiative_eV": 3.98, "emission_width_at_300_K_eV": 0.62}}, "structure": {"cell": {"a": 5.141, "b": 4.781, "c": 5.686}, "sites": [["Sc", "2a", 0, 0, 0], ["Ta", "2b", 0.5, 0, 0.354], ["O", "4c", 0.1862, 0.212, 0.2857], ["O", "4c", 0.342, 0.738, 0.5638]], "relaxed_in": "r²SCAN", "starting_structure": "a calculated one from the Alexandria database"}, "ground_state": {"method": "r²SCAN", "program": "our DFT code", "energy_above_hull_meV_per_atom": 17, "magnetic_order": "none"}, "notes_on_the_results": {"notes": ["Aligned by the mean electrostatic potential, HSE06's valence-band top lies 0.71 eV below r²SCAN's, and its conduction-band bottom 0.39 eV above r²SCAN's, whose gap is 4.14 eV with the supercell's settings. These values leave out spin–orbit coupling, which narrows the ground state's gap by 0.02 eV. Unless it is said below, a deep level stays put while those edges move, so its depth changes by that edge's shift.", "The formation energies and levels are from single points in our DFT code with r²SCAN, at the same k-point, on the structures that VASP relaxed: the perfect cell's and the defect's at a charge of +1, and also as the trapped electron distorts it. The elements' energies are our DFT code's too, as the chemical potentials are. The structures, the spins, the orbitals that decide which states count and the relaxation that follows a capture are VASP's. So are r²SCAN's own gap and band edges above, and the energy by which the perfect crystal traps a carrier, which therefore compares only roughly with the energies here.", "At the level (+1/0) the electron is localised on a single Ta (one with 6 O neighbours). Its energy is taken from the orbital that it fills, in the distorted cell with that orbital empty, since r²SCAN would spread it out, and moves with the conduction-band bottom from r²SCAN to HSE06. It isn't known whether the defect can turn negative, since no starting structure put a second electron into the first one's distortion.", "At a charge of +1, it has 6 O at 2.04 to 2.15 Å, where Sc had 6 O at 2.07 to 2.14 Å. At a charge of 0 the defect has the localised electron. 66% of its orbital is on one Ta. The Ta's 6 bonds to O, of 1.91 to 2.17 Å, change by between −0.01 and +0.11 Å.", "At a charge of 0 the defect can capture a hole from the valence-band top, which frees 4.74 eV. The atoms then move, by 1.6 amu^½ Å in mass-weighted distance, and give 0.77 eV to phonons, so the emission peaks at 3.98 eV. Of that relaxation, 0.29 eV is the correction for the cell's size, mostly for the ions' polarisation beyond it. The motion and its forces are only those within the cell. By the forces that set off that motion, the phonons' mean energy is 83 meV, and so the Huang–Rhys factor is 9.3. That makes the band 0.59 eV wide at half its height in the cold, and 0.62 eV at 300 K. The two states' parabolas cross 5.2 eV up, which is the classical barrier to capture without light. Any error in HSE06's gap passes into these energies. Stiff modes rule the phonons' mean energy, so the Huang–Rhys factor is a lower bound. This isn't the light of a transition within Zr's own d or f shells, which wasn't calculated. The hole is taken from its band's edge, though by this method it first traps itself in this crystal, by 0.71 eV, which would lower the zero-phonon line by as much. In our tests in GaN, this method's emission peaks were 0.15 to 0.9 eV too low.", "Where Zr has a partly filled d or f shell, its levels are less sure, since r²SCAN misplaces such a shell. At a charge of −1 the extra electrons spread widely from each of the search's usual starting structures that settled in PBEsol, whose conduction band lies too low. So four distorted starting structures were relaxed again at a k-point where that band lies 0.11 eV higher. None gave a settled structure with those electrons localised in the gap. A DX centre isn't ruled out.", "By this method an electron also traps itself in the perfect crystal, by 0.30 eV, so no more than the rest of its depth binds it to the defect.", "O₂ is taken as no richer than at 1000 K and 1 bar, and all else is at 0 K. With the Fermi level less than 4.12 eV above the valence-band top its energy is below zero, so it would form until it had pushed the Fermi level back.", "The remaining notes are on the crystal's structure and ground state.", "The crystal lies 17 meV per atom above another structure of this formula, one from the Materials Project in space group P2/c."]}, "run_times": {"this_property": ["Our DFT code, r²SCAN single point (12 atoms, 72 k-points): 10 s on 4 vCPUs (AMD EPYC).", "Our DFT code, HSE06 single point with band energies (12 atoms, 36 k-points, bands at 1 k-point): 24 s on 16 vCPUs (AMD EPYC).", "Our DFT code, r²SCAN single point with band energies (12 atoms, 128 k-points, bands at 4 k-points): 13 s on 4 vCPUs (AMD EPYC).", "Our DFT code, r²SCAN DFPT Γ-point phonons, permittivity and Born charges with their ground state (12 atoms, 72 k-points, further k-points of its own for the field's response): 25 s on 16 vCPUs (AMD EPYC).", "pydefect, finite-size charge corrections, 18 runs: 2 to 5 s each on 4 vCPUs, summing to 53 s.", "Our DFT code, r²SCAN single point, 3 runs (96 atoms, 1 k-point): from 26 s to 47 s (charged cell) on 4 vCPUs, summing to 1.9 min.", "Our DFT code, r²SCAN single point with band energies (12 atoms, 128 k-points, bands at 18 k-points): 20 s on 4 vCPUs (Intel Xeon).", "Its runs, timed or not, include those on the perfect crystal, and any on an element, but not those behind its hull of competing phases."]}}